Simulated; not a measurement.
{"material": "amorphous Ti₀.₆Y₀.₄O₁.₈ on monolayer WS₂", "family": "amorphous insulators on monolayer channels", "design": {"channel": "WS2", "host": "Ti", "guest": "Y", "share": 0.4, "nitrogen": 0}, "what": "one periodic stack of amorphous Ti₀.₆Y₀.₄O₁.₈ and monolayer WS₂, with two interfaces", "formula": "Ti24W12Y16H8O76S24", "method": "A stack is periodic, with one perfect trigonal prismatic sheet of 12 formula units between the two faces of a film of the insulator. The film was melted and quenched alone by the learned potential PET-MAD, with every mass set to 25 u, and four hydrogens on each face, which extra anions balance (two H₂O in an oxide). Restraints kept it within 21 Å, the anions apart, and each hydrogen on an anion near its face. That potential, with D3's dispersion, laid the sheet on the film and set the stack's height. Then r²SCAN+rVV10 relaxed its atoms for up to about eight steps at Γ, and r²SCAN at one other k-point lined up the sheet and the film's middle by the potentials at their atoms. The insulator's edges are medians over 6 cells of the glass alone, which PET-MAD quenched and r²SCAN relaxed. They are from PBE0 with 1/ε∞ of exact exchange, in one snapshot of PET-MAD's zero-point and 300 K vibrations. The sheet is cut from the 2H crystal, as r²SCAN+rVV10 relaxes that. Its edges are the free sheet's in HSE06, each moved as spin–orbit coupling moves r²SCAN's. The code is our DFT code, but for the crystal, the spin–orbit shifts and the glass's ε∞, which are VASP's.", "check_against_measurements": {"summary": "This method failed its check, against 20 barriers for holes by photoemission on MoS₂ and WS₂ of one or more layers. A change of insulator was 1.31 eV off (root mean square), where 0.5 was allowed and predicting no change gives 1.28. The values were 1.0 eV off, and the worst, one each of TiO₂ and ZnO, 2.5 eV. Three changes of channel on silica were 0.95 eV off, against 0.57. Six conduction edges by internal photoemission were from 0.4 eV too low to 1.4 eV too high. These figures are from before hydrogen was tethered to the anions in the melt. The channel's gap, which the barrier for electrons subtracts, is unchecked, as are the density, the permittivity and the bonds.", "properties": {}}, "caveats": ["The barriers rest on the dipoles of the film's faces, which the potential and the assumed amount of hydrogen set, and the standard errors leave that out. The potential feels no long-range field, and nothing keeps a film unpolarised. So a stack's barriers are for the film's middle, between faces whose own can differ by 2 eV. An insulator that is grown on a sheet may meet it quite differently, and its screening of the sheet's gap isn't included.", "A stack has a gap if r²SCAN gives it over 0.3 eV at its one k-point. The others are averaged in, and the mean is unsound if they are the majority.", "By our own rule, a cell is partly crystallised if its cations' strongest Bragg peak is over half a perfect crystal's. Glassy ones have 0.15 to 0.4 of it, and some lie between.", "The hybrid's gaps of these glasses can miss those of real films by about 2 eV either way. Silica's is 9.9 eV against a measured 8.9 (Afanas'ev and Stesmans, 2000).", "The quick quench leaves defects in some films, such as molecules of water, or silicon with under four anions."], "this_stack": {"electron_barrier_ev": 1.502, "hole_barrier_ev": 1.494, "r2scan_gap_at_one_k_point_ev": 2.442}, "mean_of_all_stacks": {"electron_barrier_ev": 1.082, "hole_barrier_ev": 1.915, "percent_with_a_gap": 100.0}, "partly_crystallised": false, "strongest_bragg_peak_of_the_cations": 0.237, "closest_pair_across_without_hydrogen": {"atoms": "S–O", "angstrom": 3.0}, "hydrogens_on_no_anion": 0, "oxygens_with_two_or_more_hydrogens": 0, "quench_ps": 14.1, "structure_from_learned_potential": {"lattice_angstrom": [[10.97, 0.0, 0.0], [-5.485, 9.5, 0.0], [0.0, 0.0, 24.002]], "sites_fractional": [["W", 0.1719, 0.6715, 0.0567], ["S", 0.8386, 0.3372, 0.9921], ["S", 0.8366, 0.3385, 0.1206], ["W", 0.3387, 0.0049, 0.0577], ["S", 0.0059, 0.6717, 0.9915], ["S", 0.0056, 0.6704, 0.1219], ["W", 0.1721, 0.172, 0.0577], ["S", 0.8392, 0.8384, 0.9921], ["S", 0.8382, 0.837, 0.1226], ["W", 0.3396, 0.5045, 0.0567], ["S", 0.0054, 0.1712, 0.9925], ["S", 0.0054, 0.172, 0.1226], ["W", 0.5057, 0.838, 0.0569], ["S", 0.1716, 0.504, 0.9919], ["S", 0.1739, 0.5056, 0.1212], ["W", 0.5056, 0.3382, 0.057], ["S", 0.1716, 0.0056, 0.993], ["S", 0.1717, 0.0045, 0.1226], ["W", 0.6724, 0.6713, 0.0569], ["S", 0.3381, 0.3373, 0.9919], ["S", 0.3394, 0.3391, 0.1223], ["W", 0.8384, 0.0041, 0.0575], ["S", 0.5054, 0.6716, 0.9917], ["S", 0.5055, 0.6714, 0.1219], ["W", 0.6707, 0.1696, 0.0569], ["S", 0.3388, 0.8389, 0.9923], ["S", 0.3384, 0.8373, 0.122], ["W", 0.8386, 0.5058, 0.0565], ["S", 0.5045, 0.1704, 0.9921], ["S", 0.5055, 0.1718, 0.1224], ["W", 0.0047, 0.8372, 0.0574], ["S", 0.672, 0.5045, 0.9914], ["S", 0.6726, 0.5052, 0.1219], ["W", 0.0053, 0.3375, 0.0569], ["S", 0.6722, 0.0041, 0.9919], ["S", 0.6712, 0.004, 0.1223], ["O", 0.196, 0.736, 0.563], ["O", 0.3401, 0.5225, 0.2506], ["O", 0.6832, 0.9347, 0.8212], ["O", 0.7614, 0.5401, 0.348], ["O", 0.6405, 0.2884, 0.2836], ["Ti", 0.3928, 0.8715, 0.5545], ["Ti", 0.1446, 0.4121, 0.7145], ["O", 0.9572, 0.8902, 0.83], ["Ti", 0.0321, 0.232, 0.5136], ["Ti", 0.912, 0.4477, 0.7927], ["Y", 0.4992, 0.618, 0.3189], ["O", 0.5372, 0.0999, 0.4139], ["Y", 0.9442, 0.5434, 0.4927], ["O", 0.8767, 0.4261, 0.8675], ["Y", 0.6512, 0.5764, 0.5545], ["O", 0.1609, 0.999, 0.4511], ["Y", 0.7069, 0.6264, 0.4249], ["Y", 0.2657, 0.1241, 0.5331], ["O", 0.8707, 0.9795, 0.6301], ["O", 0.9757, 0.7582, 0.5434], ["O", 0.7435, 0.0235, 0.7175], ["O", 0.4781, 0.5358, 0.4855], ["O", 0.3275, 0.543, 0.7114], ["O", 0.2376, 0.311, 0.5119], ["Y", 0.673, 0.2419, 0.5778], ["O", 0.9943, 0.3804, 0.2263], ["Ti", 0.7724, 0.8691, 0.6877], ["O", 0.3564, 0.6741, 0.3564], ["O", 0.3609, 0.8036, 0.7475], ["Y", 0.5006, 0.8514, 0.4195], ["O", 0.4411, 0.4765, 0.6078], ["Y", 0.5527, 0.2881, 0.3664], ["O", 0.165, 0.2275, 0.2634], ["Y", 0.3646, 0.0384, 0.7183], ["O", 0.3391, 0.1556, 0.7973], ["O", 0.118, 0.3234, 0.6414], ["O", 0.8889, 0.1965, 0.5628], ["O", 0.1915, 0.3015, 0.3988], ["Ti", 0.9602, 0.8601, 0.4813], ["O", 0.3054, 0.6898, 0.8769], ["O", 0.4854, 0.4534, 0.3766], ["O", 0.0444, 0.9023, 0.3012], ["Ti", 0.0116, 0.296, 0.3782], ["O", 0.1109, 0.145, 0.8537], ["O", 0.7503, 0.2833, 0.4876], ["Ti", 0.778, 0.5577, 0.6866], ["O", 0.0955, 0.5024, 0.7754], ["O", 0.6924, 0.4648, 0.6226], ["O", 0.5591, 0.0721, 0.7579], ["O", 0.8913, 0.4555, 0.577], ["O", 0.9423, 0.2186, 0.4485], ["Ti", 0.9893, 0.3838, 0.6068], ["O", 0.8625, 0.6107, 0.2447], ["O", 0.6698, 0.7276, 0.6269], ["O", 0.2739, 0.8597, 0.6553], ["O", 0.219, 0.911, 0.8752], ["O", 0.3695, 0.9936, 0.508], ["O", 0.4083, 0.2449, 0.4526], ["O", 0.7237, 0.5012, 0.4889], ["O", 0.5792, 0.7662, 0.7182], ["Ti", 0.4805, 0.3238, 0.6468], ["Y", 0.1171, 0.0762, 0.3676], ["Ti", 0.3612, 0.3756, 0.4424], ["O", 0.1572, 0.9073, 0.7666], ["O", 0.6214, 0.7554, 0.3904], ["O", 0.8378, 0.3003, 0.3715], ["O", 0.3156, 0.1997, 0.6786], ["Ti", 0.5027, 0.6024, 0.6714], ["Y", 0.7453, 0.951, 0.554], ["O", 0.1094, 0.5422, 0.6628], ["Ti", 0.286, 0.7044, 0.6758], ["O", 0.847, 0.255, 0.7782], ["O", 0.4326, 0.7652, 0.5089], ["Y", 0.9131, 0.0857, 0.7982], ["O", 0.5714, 0.0004, 0.5833], ["O", 0.9646, 0.6447, 0.7954], ["Ti", 0.7796, 0.9213, 0.3549], ["O", 0.2793, 0.8342, 0.4066], ["Ti", 0.8806, 0.7039, 0.3033], ["O", 0.7662, 0.7836, 0.5025], ["Ti", 0.734, 0.1645, 0.4358], ["Ti", 0.1651, 0.0283, 0.835], ["Ti", 0.336, 0.0156, 0.4259], ["O", 0.952, 0.1313, 0.3407], ["Y", 0.3236, 0.543, 0.5486], ["Ti", 0.0908, 0.7972, 0.6058], ["Ti", 0.1756, 0.6492, 0.371], ["O", 0.0443, 0.6565, 0.3258], ["O", 0.9487, 0.9618, 0.7291], ["O", 0.5637, 0.2128, 0.6726], ["Y", 0.2029, 0.7307, 0.8151], ["O", 0.0967, 0.4322, 0.5385], ["O", 0.4712, 0.2568, 0.5749], ["O", 0.687, 0.0029, 0.4726], ["O", 0.094, 0.2431, 0.744], ["O", 0.9039, 0.9174, 0.4057], ["O", 0.332, 0.1037, 0.359], ["O", 0.3985, 0.7017, 0.6218], ["O", 0.8264, 0.2624, 0.654], ["O", 0.7842, 0.7074, 0.7286], ["O", 0.7504, 0.7816, 0.2995], ["O", 0.5556, 0.4824, 0.7017], ["O", 0.0874, 0.5268, 0.425], ["O", 0.149, 0.9853, 0.6066], ["Ti", 0.7217, 0.2108, 0.7169], ["Y", 0.8803, 0.4384, 0.2951], ["Y", 0.0849, 0.1169, 0.665], ["O", 0.9432, 0.7171, 0.4388], ["O", 0.9557, 0.6916, 0.6607], ["Ti", 0.9576, 0.8018, 0.7687], ["O", 0.7822, 0.4207, 0.7321], ["O", 0.673, 0.999, 0.3599], ["O", 0.1022, 0.4414, 0.3216], ["O", 0.0057, 0.0517, 0.5214], ["Ti", 0.1647, 0.3962, 0.2573], ["Ti", 0.5797, 0.9105, 0.7634], ["H", 0.0764, 0.1446, 0.2546], ["H", 0.9601, 0.3624, 0.1882], ["H", 0.6019, 0.2042, 0.2614], ["H", 0.1268, 0.8979, 0.2903], ["H", 0.3627, 0.6594, 0.8955], ["H", 0.8781, 0.5017, 0.8884], ["H", 0.3621, 0.2523, 0.7945], ["H", 0.248, 0.9112, 0.9131]]}, "structure_after_r2scan": {"lattice_angstrom": [[10.97, 0.0, 0.0], [-5.485, 9.5, 0.0], [0.0, 0.0, 24.002]], "sites_fractional": [["W", 0.1672, 0.6875, 0.0528], ["S", 0.8327, 0.3526, 0.9884], ["S", 0.8326, 0.3545, 0.118], ["W", 0.3339, 0.0212, 0.0536], ["S", 0.0008, 0.6878, 0.9873], ["S", 0.0012, 0.6878, 0.1184], ["W", 0.1678, 0.1881, 0.0531], ["S", 0.8344, 0.8546, 0.9875], ["S", 0.8343, 0.854, 0.1186], ["W", 0.3346, 0.5211, 0.0527], ["S", 0.0008, 0.1877, 0.9876], ["S", 0.0012, 0.1873, 0.1184], ["W", 0.5015, 0.8543, 0.0532], ["S", 0.1672, 0.5205, 0.9873], ["S", 0.1691, 0.522, 0.1179], ["W", 0.5011, 0.3545, 0.0532], ["S", 0.1674, 0.0217, 0.9881], ["S", 0.1669, 0.021, 0.1188], ["W", 0.6678, 0.6877, 0.053], ["S", 0.3345, 0.3542, 0.9875], ["S", 0.3345, 0.3548, 0.1185], ["W", 0.8341, 0.0207, 0.0531], ["S", 0.5014, 0.6879, 0.9876], ["S", 0.5011, 0.6872, 0.1185], ["W", 0.6664, 0.1863, 0.0535], ["S", 0.3351, 0.8548, 0.9885], ["S", 0.3339, 0.8537, 0.1186], ["W", 0.8342, 0.5215, 0.0531], ["S", 0.5005, 0.1871, 0.9879], ["S", 0.5004, 0.1878, 0.1189], ["W", 0.0008, 0.8543, 0.0531], ["S", 0.6676, 0.5209, 0.9876], ["S", 0.6677, 0.5213, 0.1186], ["W", 0.001, 0.3543, 0.053], ["S", 0.6677, 0.0209, 0.9877], ["S", 0.6677, 0.0203, 0.1189], ["O", 0.1695, 0.7258, 0.5574], ["O", 0.3312, 0.505, 0.2554], ["O", 0.6884, 0.9311, 0.824], ["O", 0.7602, 0.5303, 0.3496], ["O", 0.6387, 0.274, 0.2845], ["Ti", 0.3844, 0.8626, 0.558], ["Ti", 0.1487, 0.4101, 0.7144], ["O", 0.9658, 0.8914, 0.8287], ["Ti", 0.0341, 0.231, 0.5159], ["Ti", 0.9202, 0.447, 0.796], ["Y", 0.4982, 0.6088, 0.3215], ["O", 0.5303, 0.0824, 0.4132], ["Y", 0.9724, 0.5669, 0.4998], ["O", 0.9254, 0.4632, 0.8725], ["Y", 0.681, 0.585, 0.5591], ["O", 0.1604, 0.9972, 0.4531], ["Y", 0.7057, 0.6109, 0.4283], ["Y", 0.2733, 0.1197, 0.5354], ["O", 0.8677, 0.9827, 0.6317], ["O", 0.9411, 0.7418, 0.553], ["O", 0.7454, 0.0243, 0.722], ["O", 0.4832, 0.5241, 0.4855], ["O", 0.332, 0.5399, 0.7121], ["O", 0.2398, 0.3018, 0.5141], ["Y", 0.6767, 0.2359, 0.5841], ["O", 0.993, 0.3685, 0.2277], ["Ti", 0.7726, 0.8703, 0.689], ["O", 0.3491, 0.6567, 0.3599], ["O", 0.3578, 0.8057, 0.743], ["Y", 0.4925, 0.8372, 0.421], ["O", 0.455, 0.474, 0.61], ["Y", 0.5478, 0.2729, 0.3665], ["O", 0.1561, 0.2101, 0.2698], ["Y", 0.3695, 0.0312, 0.7151], ["O", 0.3454, 0.1527, 0.7929], ["O", 0.1281, 0.3247, 0.6414], ["O", 0.8917, 0.1955, 0.5657], ["O", 0.1841, 0.2923, 0.4025], ["Ti", 0.9514, 0.8653, 0.4793], ["O", 0.3547, 0.7271, 0.8636], ["O", 0.4823, 0.4393, 0.377], ["O", 0.0376, 0.8932, 0.303], ["Ti", 0.0033, 0.286, 0.383], ["O", 0.1211, 0.1468, 0.8516], ["O", 0.7189, 0.2528, 0.4941], ["Ti", 0.7808, 0.5536, 0.6934], ["O", 0.1001, 0.5019, 0.7751], ["O", 0.7016, 0.4622, 0.6289], ["O", 0.5596, 0.0678, 0.762], ["O", 0.8928, 0.4481, 0.5781], ["O", 0.9351, 0.2183, 0.4539], ["Ti", 0.9936, 0.3815, 0.6087], ["O", 0.8579, 0.5953, 0.2459], ["O", 0.6734, 0.727, 0.6298], ["O", 0.2951, 0.8612, 0.6434], ["O", 0.2273, 0.9131, 0.8727], ["O", 0.365, 0.9825, 0.5093], ["O", 0.4116, 0.2362, 0.4538], ["O", 0.7384, 0.4991, 0.4927], ["O", 0.5783, 0.7676, 0.7189], ["Ti", 0.4853, 0.3225, 0.6484], ["Y", 0.113, 0.0699, 0.3682], ["Ti", 0.3622, 0.366, 0.4437], ["O", 0.1618, 0.906, 0.7629], ["O", 0.6192, 0.7418, 0.3942], ["O", 0.8258, 0.2883, 0.3754], ["O", 0.3182, 0.1941, 0.677], ["Ti", 0.5086, 0.5994, 0.6738], ["Y", 0.7455, 0.9492, 0.5532], ["O", 0.1147, 0.5424, 0.6632], ["Ti", 0.2915, 0.703, 0.6736], ["O", 0.8483, 0.2525, 0.7854], ["O", 0.4173, 0.7522, 0.5104], ["Y", 0.9164, 0.0826, 0.8001], ["O", 0.5691, 0.9905, 0.5819], ["O", 0.9658, 0.6435, 0.7916], ["Ti", 0.7674, 0.9056, 0.3552], ["O", 0.2718, 0.8223, 0.4078], ["Ti", 0.8784, 0.6908, 0.3042], ["O", 0.7589, 0.7788, 0.5022], ["Ti", 0.7244, 0.1566, 0.4398], ["Ti", 0.1722, 0.0288, 0.8318], ["Ti", 0.3293, 0.0045, 0.4268], ["O", 0.9398, 0.1211, 0.346], ["Y", 0.3334, 0.5322, 0.5495], ["Ti", 0.0764, 0.7888, 0.6058], ["Ti", 0.1705, 0.6387, 0.3727], ["O", 0.039, 0.6457, 0.3268], ["O", 0.95, 0.9608, 0.7286], ["O", 0.57, 0.2087, 0.6756], ["Y", 0.2061, 0.7319, 0.8127], ["O", 0.1042, 0.4299, 0.5406], ["O", 0.4774, 0.2499, 0.5778], ["O", 0.687, 0.9874, 0.4681], ["O", 0.0916, 0.2398, 0.7436], ["O", 0.9027, 0.9143, 0.4088], ["O", 0.3262, 0.0935, 0.3601], ["O", 0.3998, 0.6907, 0.6205], ["O", 0.8375, 0.2653, 0.6602], ["O", 0.7823, 0.7072, 0.7306], ["O", 0.746, 0.7672, 0.302], ["O", 0.5583, 0.4786, 0.7055], ["O", 0.0806, 0.519, 0.427], ["O", 0.1453, 0.9795, 0.6069], ["Ti", 0.7249, 0.208, 0.722], ["Y", 0.8754, 0.4257, 0.2974], ["Y", 0.0862, 0.1145, 0.6646], ["O", 0.9498, 0.7203, 0.4438], ["O", 0.962, 0.6915, 0.6685], ["Ti", 0.9622, 0.802, 0.7662], ["O", 0.781, 0.4131, 0.7385], ["O", 0.6458, 0.9618, 0.3488], ["O", 0.0915, 0.4288, 0.3252], ["O", 0.9991, 0.0462, 0.5226], ["Ti", 0.1569, 0.3806, 0.2632], ["Ti", 0.581, 0.9078, 0.7674], ["H", 0.0679, 0.1289, 0.2586], ["H", 0.9712, 0.3676, 0.1887], ["H", 0.6046, 0.1875, 0.2641], ["H", 0.1209, 0.8928, 0.2901], ["H", 0.4234, 0.7043, 0.8769], ["H", 0.8974, 0.5244, 0.89], ["H", 0.3716, 0.2506, 0.7905], ["H", 0.2855, 0.9275, 0.9049]]}, "definitions": "The barrier for holes is the channel's valence edge less the insulator's, and that for electrons is the insulator's conduction edge less the channel's. By our own rule, the glass's valence edge passes over one filled level for every 20 anions, which in oxides usually puts it 0.2 to 0.7 eV under the highest, and with nitrogen can put it further. Its conduction edge passes over up to as many empty levels that are spread over fewer than ten atoms.", "run_times": ["r²SCAN and HSE06 on the channel in our DFT code, 2 runs (3 to 12 atoms): 22 to 28 s each on 16 vCPUs (AMD EPYC, Intel Xeon).", "melt, quench and vibrations of the glass with PET-MAD, 6 runs (98 atoms): 1,936 to 2,183 s each on 4 vCPUs (AMD EPYC).", "r²SCAN relaxation of the glass in our DFT code, 6 runs (98 atoms): 217 to 572 s each on 16 vCPUs (AMD EPYC, Intel Xeon).", "levels of the glass in our DFT code, once with HSE06 and twice with dielectric-dependent PBE0, 6 runs (98 atoms): 278 to 451 s each on 16 vCPUs (AMD EPYC).", "melt and quench of the film with PET-MAD, 16 runs (124 atoms): 1,839 to 3,782 s each on 4 vCPUs (AMD EPYC).", "relaxation of the sheet on the film with PET-MAD and D3, 16 runs (160 atoms): 332 to 733 s each on 4 vCPUs (AMD EPYC, Intel Xeon).", "r²SCAN+rVV10 relaxation of the stack in our DFT code, 16 runs (160 atoms): 65 to 120 s each on 16 vCPUs (AMD EPYC, Intel Xeon)."]}